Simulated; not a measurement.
{"formula": "Mg5Pd2Sn2", "space_group": "Cmce", "property": "electric field gradients and quadrupole couplings", "method": {"name": "r²SCAN", "program": "our DFT code", "known_error": "In our tests on 74 crystals, 83 quadrupole couplings of various elements lay typically 10% from the measured ones, and within 25% four times in five, though small ones can be far off."}, "notes": ["The gradients are for atoms at rest. Vzz is the tensor's principal value of largest size. A coupling is the size of eQVzz/h, for the isotope's tabulated quadrupole moment Q (Stone, IAEA, INDC(NDS)-0833, 2021). A site's number counts its element's sites in the structure's order.", "Spin–orbit coupling is left out, which can move the gradients at and beside Sn. In our tests it moved some heavy elements' by next to nothing, and Bi's in Bi₂Se₃ by over half.", "The gradient at Pd is what is left of large parts that cancel. In our repeats of gradients over 0.3 × 10²¹ V/m² that passed our other checks, our DFT code's and VASP's sizes differed by over a quarter at 3 of 36 sites of Pd and 12 of 55 of Pt."], "caution": "Some of these results are doubtful; see the notes after them.", "values": {"sites": {"Mg1": {"Vzz_1e21_V_per_m2": 2.57, "asymmetry": 0.1, "Vzz_axis": "along a", "isotope": "25Mg", "quadrupole_coupling_size_MHz": 12.4, "highest_NQR_line_MHz": 3.71}, "Mg2": {"Vzz_1e21_V_per_m2": -0.98, "asymmetry": 0.74, "Vzz_axis": "at 19° to its shortest bond (to Pd)", "isotope": "25Mg", "quadrupole_coupling_size_MHz": 4.71, "highest_NQR_line_MHz": 1.3}, "Pd": {"Vzz_1e21_V_per_m2": 5.45, "asymmetry": 0.2, "isotope": "105Pd", "quadrupole_coupling_size_MHz": 87.0, "highest_NQR_line_MHz": 25.9}, "Sn": {"Vzz_1e21_V_per_m2": -15.1, "asymmetry": 0.31}}}, "structure": {"cell": {"a": 17.473, "b": 6.436, "c": 6.676}, "sites": [["Mg", "4a", 0, 0, 0], ["Mg", "16g", 0.1162, 0.1683, 0.3319], ["Pd", "8f", 0, 0.1356, 0.6429], ["Sn", "8d", 0.2336, 0, 0]], "relaxed_in": "r²SCAN", "starting_structure": "a calculated one from the Alexandria database"}, "ground_state": {"method": "r²SCAN", "program": "our DFT code", "energy_above_hull_meV_per_atom": 126, "magnetic_order": "none"}, "notes_on_the_results": {"notes": ["At Pd and Sn, a coarser mesh of k-points may change the gradient by up to a quarter, or by 0.04 × 10²¹ V/m² where it is small."]}, "run_times": {"this_property": ["Our DFT code, r²SCAN single point with electric field gradients, 2 runs (18 atoms): 7 s (240 k-points) and 33 s (480 k-points) on 16 vCPUs."]}}